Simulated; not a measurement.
{"step": "Al(EtCp)I* → AlI* + (EtCp)*", "abbreviations": {"EtCp": "ethylcyclopentadienyl, C7H9"}, "face": "Ni₂Al₃(10-11)", "about": "Part of a network of reactions for the thermal atomic layer deposition of Ni2Al3 on itself. The slab was cut from the crystal at rev-vdW-DF2's lattice (a = 4.023, c = 4.895 Å), and is 8.5 Å thick, with its lowest 56% of atoms held and Al outermost. In rev-vdW-DF2 it had the lowest surface energy of 27 endings of 9 low-index faces that aren't polar, each in its smallest cell, at chemical potentials midway between those of the film's equilibria with its two neighbouring solids. In rev-vdW-DF2's tests of this slab with Cl, CO and an adatom, a finer k-mesh than the energies' moved an energy of adsorption by up to 0.01 eV (0.9%), a wider cell (where the site was the same) by 0.01 eV (0.9%), and more held layers by 0.04 eV (2.9%), where the percentages are of those energies' mean size.", "method": "Plane-wave PAW DFT in our DFT code. rev-vdW-DF2 made the structures and vibrations, from starts that learned potentials proposed, and r²SCAN+rVV10, optB88-vdW and RPBE are single points on those structures. optB88-vdW is close kin to rev-vdW-DF2, so their agreement shows little, and RPBE has no dispersion, so it binds large fragments too weakly. A star marks what is adsorbed. Each fragment is alone in its cell on a clean face, where a film that grows is crowded and rough. Energies are electronic, with no zero-point energy unless they say so. The slab is Al60Ni30, with its lowest 50 atoms held, in a cell of 1.21 nm² by 27.5 Å, with a dipole correction. Its k-mesh is 2×2 shifted for structures and 3×3 for energies, which are extrapolated from a Gaussian smearing of 0.2 eV. Each energy had a search for lower electronic states. rev-vdW-DF2's also tested for a magnet, and the other methods have spin only where it found one. Wavenumbers are with the slab held still, so by the reduced mass the stretch of a bond to one of its atoms is too low, by up to about half where that atom is much the lighter. Reactants and products are each at their lowest found, and apart, from runs that aren't among those timed here. Atoms count as bonded within 1.22 times the sum of their covalent radii plus 0.1 Å, and hollows of different stacking aren't told apart.", "search": "The learned potential PET-MAD began 32 scans, and refined the lowest, which it also tried at 24 other places. Another learned potential climbed from 32 copies of the lowest tops. DFT tried 4 of the lowest paths, and a lower one may exist. Moves between sites and conformers are taken to be faster than the step. One calculator jumped between all these structures, which is the likely cause of any warning on its trajectory's energy.", "known_errors": ["Against 15 barriers of small molecules on Ru, Rh, Ir and NiAl, derived from measurements (three are those of functionals that match molecular beams, one of them RPBE), the mean absolute error was 0.41 eV (46% of the mean size) in rev-vdW-DF2, 0.50 (55%) in r²SCAN+rVV10, 0.35 (39%) in optB88-vdW and 0.16 (18%) in RPBE. On average rev-vdW-DF2 put the 7 from the gas 0.56 eV (77%) too low, the 5 splittings on the surface 0.29 eV (31%) too low and the 3 recombinations 0.28 eV (22%) too high. In rev-vdW-DF2, 29 differences between them of over 0.2 eV (0.87 on average) were 58% off, and 86% had the right sign. So rev-vdW-DF2 missed our pass mark (0.2 eV and 25%, with differences under 50% off and 85% right in sign). RPBE met it. Trends between faces are barely tested. No measured case had a halogen, a precursor or a large ligand, or was on Mo or a silicide.", "In all 26 whole reactions that were checked against tabulated enthalpies (of metal halides, carbonyls and RuO₄), all four methods put the way from the gaseous precursor to the film too far uphill, by a mean 1.6 to 1.9 eV a molecule (47% to 57% of the mean size). Their spread doesn't show this error, and how it's shared among the steps is unknown.", "A random 162 steps were searched again on PET-MAD alone, about three times as hard and from another seed. In rev-vdW-DF2 its top was over 0.1 eV lower (about 14% of a typical barrier) in 24, and that much higher in 11. Only 10 of the lower ones were converged saddles that lead to the products, and those were at most 0.5 eV lower.", "As a test of the program alone, VASP made r²SCAN+rVV10 single points on the same structures for 1099 steps of smaller fragments without spin. Its barriers differed from our DFT code's by a mean 0.004 eV (0.6% of their mean size), and by at most 0.03."], "outcome": "On the lowest proposed path DFT found no saddle, and its start relaxed straight to the products. The top is no stationary point: DFT relaxed it with its reacting coordinates held where PET-MAD's path was highest, and with springs on any other bond within the adsorbate that was about to part.", "top_above_the_reactants_eV": {"r²SCAN+rVV10": 0.13, "optB88-vdW": 0.15, "RPBE": 0.08}, "reaction_energy_eV": {"rev-vdW-DF2": -0.58, "r²SCAN+rVV10": -0.56, "optB88-vdW": -0.58, "RPBE": -0.81, "range": "0.25 eV, 40% of their mean size (0.02 eV without RPBE)", "signs": "agree"}, "rates": {"about": "By transition-state theory, at kT/h over the highest in free energy of the top and the two sides, with no tunnelling, diffusion or count of equivalent paths. Where two fragments meet, a constant is per site, and is to be multiplied by both coverages. The adsorbate's atoms vibrate harmonically on a rigid slab, with imaginary modes and those under 50 cm⁻¹ raised to that, which understates the entropy of what is loosely bound.", "°C": [200, 300, 400], "forward": {"rev-vdW-DF2_zero_point_change_to_the_top_eV": 0.03, "rev-vdW-DF2_prefactor_over_the_top_at_300_°C_per_s": "4.2e+12", "log10_rate_constant_per_s": {"rev-vdW-DF2": [10.6, 11.0, 11.2], "r²SCAN+rVV10": [10.8, 11.2, 11.4], "optB88-vdW": [10.6, 11.0, 11.3], "RPBE": [11.4, 11.6, 11.8], "range": [0.8, 0.6, 0.6], "range_without_RPBE": [0.2, 0.2, 0.2]}}, "backward": {"rev-vdW-DF2_zero_point_change_to_the_top_eV": 0.02, "rev-vdW-DF2_prefactor_over_the_top_at_300_°C_per_s": "1.4e+13", "log10_rate_constant_per_s": {"rev-vdW-DF2": [5.0, 6.5, 7.5], "r²SCAN+rVV10": [5.4, 6.8, 7.8], "optB88-vdW": [5.0, 6.4, 7.5], "RPBE": [3.3, 5.0, 6.3], "range": [2.1, 1.8, 1.5], "range_without_RPBE": [0.4, 0.4, 0.3]}}}, "in_rev-vdW-DF2": {"apart": {"Al(EtCp)I*": "Al to 4 Al; C to 1 Al (×2); I to 1 Al", "AlI*": "Al to 4 Al", "(EtCp)*": "C to 1 Al (×3)"}, "along_the_path": {"top": {"eV_against_the_top_on_the_structures_mesh": 0.0, "parting_Al1–C10_Å": 2.92, "bonded": "Al to 4 Al; C to 1 Al (×2)"}, "after": {"eV_against_the_top_on_the_structures_mesh": -0.05, "parting_Al1–C10_Å": 3.22, "bonded": "Al to 4 Al; C to 1 Al (×2); I to 1 Al"}}, "at_the_top": {"bonds_to_the_slab_Å": {"Al1–Al(s)": [2.53, 2.65, 2.68, 2.69], "C14–Al(s)": [2.26], "C16–Al(s)": [2.26]}, "own_bonds_Å": {"C2–C6": 1.53, "C6–C9": 1.49, "C9–C10": 1.41, "C10–C12": 1.4, "C12–C14": 1.42, "C9–C16": 1.43, "C14–C16": 1.48, "Al1–I18": 2.59}, "bader_charge_e": -1.24, "bader_charges_e": {"Al1": 0.26, "C2": 0.02, "C6": 0.05, "C9": -0.03, "C10": -0.1, "C12": -0.04, "C14": -0.41, "C16": -0.41, "I18": -0.7}, "work_function_eV": {"clean": 3.87, "with_it": 3.95}, "largest_move_of_a_slab_atom_Å": 0.32, "wavenumbers_cm-1": "4 24 51 63 83 84 88 116 145 159 190 204 239 250 342 364 411 581 584 631 670 720 762 783 822 882 900 959 970 1032 1043 1050 1054 1170 1191 1229 1281 1326 1351 1359 1397 1419 1439 1445 1455 2813 2927 2957 2992 3015 3021 3044 3080 3110", "structure_Å": "Al1 0.00 0.00 1.80; C2 -2.37 -4.70 3.77; H3 -3.43 -4.60 4.02; H4 -1.86 -5.15 4.64; H5 -2.28 -5.41 2.93; C6 -1.76 -3.34 3.42; H7 -2.32 -2.91 2.56; H8 -1.91 -2.62 4.25; C9 -0.31 -3.38 3.07; C10 0.63 -2.37 3.38; H11 0.42 -1.48 3.97; C12 1.90 -2.78 2.96; H13 2.83 -2.22 3.10; C14 1.80 -4.03 2.28; H15 2.59 -4.78 2.32; C16 0.37 -4.41 2.34; H17 0.07 -5.45 2.43; I18 0.95 1.63 3.57; Al(s) -1.73 1.13 0.08; Al(s) 1.70 -0.89 -0.03; Al(s) 0.92 1.72 -0.03; Al(s) -1.06 -1.54 0.09; Al(s) 2.40 -3.54 0.16; Al(s) -0.35 -4.40 0.19"}}, "run_times": ["a search for a fragment's poses with the learned potential PET-MAD (108 atoms): 1,800 s on 16 vCPUs (Intel Xeon).", "a search for a step's saddles with the learned potential PET-MAD (108 atoms): 2,311 s on 16 vCPUs (AMD EPYC).", "rev-vdW-DF2 search for a saddle and its ends in our DFT code, with the learned potential PET-MAD choosing the steps, 2 runs (108 atoms): 180 to 2,007 s each on 16 vCPUs (AMD EPYC, Intel Xeon).", "rev-vdW-DF2 relaxation of a slab in our DFT code (90 atoms): 31 s on 16 vCPUs (AMD EPYC).", "rev-vdW-DF2 single point on a slab in our DFT code, with a search for lower electronic states, 3 runs (90 to 108 atoms): 22 to 933 s each on 16 vCPUs (AMD EPYC, Intel Xeon).", "r²SCAN+rVV10 single point on a slab in our DFT code, with a search for lower electronic states, 2 runs (90 to 108 atoms): 142 to 209 s each on 16 vCPUs (AMD EPYC, Intel Xeon).", "optB88-vdW single point on a slab in our DFT code, with a search for lower electronic states, 2 runs (90 to 108 atoms): 111 to 123 s each on 16 vCPUs (Intel Xeon).", "RPBE single point on a slab in our DFT code, with a search for lower electronic states, 2 runs (90 to 108 atoms): 39 to 205 s each on 16 vCPUs (AMD EPYC, Intel Xeon).", "searches for saddles and their ends with a learned potential, and not DFT (108 atoms): 18 s on one shared H100.", "rev-vdW-DF2 force constants of an adsorbate by finite differences in our DFT code, 3 runs (108 atoms): 543 to 1,792 s each on 16 vCPUs (AMD EPYC, Intel Xeon)."]}